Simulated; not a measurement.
{"fragment": "Si2H6", "formula": "Si2H6", "face": "Ru(0001)", "about": "Part of a network of reactions for the thermal atomic layer deposition of Ru on itself. The slab was cut from the crystal at rev-vdW-DF2's lattice (a = 2.711, c = 4.276 Å), and is 6.4 Å thick, with its lowest 50% of atoms held. In rev-vdW-DF2's tests of this slab with Cl, CO and an adatom, a finer k-mesh than the energies' moved an energy of adsorption by up to 0.01 eV (0.5%), a wider cell (where the site was the same) by 0.01 eV (0.6%), and more held layers by 0.07 eV (3.3%), where the percentages are of those energies' mean size.", "method": "Plane-wave PAW DFT. rev-vdW-DF2 made the structures and vibrations, from starts that learned potentials proposed, and r²SCAN+rVV10, optB88-vdW and RPBE are single points on those structures. optB88-vdW is close kin to rev-vdW-DF2, so their agreement shows little, and RPBE has no dispersion, so it binds large fragments too weakly. A star marks what is adsorbed. Each fragment is alone in its cell on a clean face, where a film that grows is crowded and rough. Energies are electronic, with no zero-point energy unless they say so. The slab is Ru64, with its lowest 32 atoms held, in a cell of 1.02 nm² by 25 Å, with a dipole correction. Its k-mesh is 2×2 shifted for structures and 3×3 shifted for energies, which are extrapolated from a Gaussian smearing of 0.2 eV. Each energy had a search for lower electronic states. rev-vdW-DF2's also tested for a magnet, and the other methods have spin only where it found one. Free molecules and solids were relaxed in rev-vdW-DF2 too, in cells and meshes of their own, and each method has one cutoff for them and the slab. Atoms count as bonded within 1.22 times the sum of their covalent radii plus 0.1 Å, and hollows of different stacking aren't told apart. Wavenumbers are with the slab held still, so by the reduced mass the stretch of a bond to one of its atoms is too low, by up to about half where that atom is much the lighter.", "search": "The learned potential PET-MAD relaxed 40 starts, which were made by bringing the free molecule down onto the face, so a form that lies behind a barrier isn't among them. Another learned potential relaxed 96 more starts. DFT relaxed 3 of the proposed structures.", "known_errors": ["Against 9 binding energies of H, O and small molecules on Ru, Rh and Ir, derived from measurements, the mean absolute error was 0.33 eV (29% of the mean size) in rev-vdW-DF2, 0.49 (43%) in r²SCAN+rVV10, 0.33 (29%) in optB88-vdW and 0.29 (25%) in RPBE. In rev-vdW-DF2, all of them were too strong. RPBE's error is mostly that of NH₃ and two alkanes, which it binds too weakly or not at all. In rev-vdW-DF2, 7 differences between them of over 0.2 eV (0.61 on average) were 25% off, and 100% had the right sign. So rev-vdW-DF2 missed our pass mark (0.2 eV and 25%, with differences under 50% off and 85% right in sign). Trends between faces are barely tested. No measured case had a halogen, a precursor or a large ligand, or was on Mo or a compound.", "A random 75 early fragments were searched again, about three times as hard and from another seed. In rev-vdW-DF2 that found a state over 0.1 eV lower (3% of a mean formation energy) in 6 of them, by at most 0.8 eV. The larger ones among them had had about 50 to 65 starts on PET-MAD, where later ones have 112."], "first_starts_that_became_something_else_on_PET-MAD": {"2 SiH2* + 2 H*": 13, "SiH3* + SiH2* + H*": 7, "SiH3SiH2* + H*": 5, "SiH2SiH* + 3 H*": 4, "others": 11}, "outcome": "No minimum was found in which it stays whole. In rev-vdW-DF2 the lowest of its starts relaxed to SiH2* + SiH* + 3 H*.", "run_times": ["a search for a fragment's poses with the learned potential PET-MAD (72 atoms): 152 s on 16 vCPUs (AMD EPYC).", "relaxations with a learned potential, and not DFT (72 atoms): 22 s on one shared H100.", "rev-vdW-DF2 relaxation of a slab, 4 runs (64 to 72 atoms): 29 to 163 s each on 16 vCPUs (AMD EPYC).", "rev-vdW-DF2 single point on a slab, with a search for lower electronic states, 2 runs (64 atoms): 18 to 319 s each on 16 vCPUs (AMD EPYC).", "r²SCAN+rVV10 single point on a slab, with a search for lower electronic states (64 atoms): 115 s on 16 vCPUs (AMD EPYC).", "optB88-vdW single point on a slab, with a search for lower electronic states (64 atoms): 35 s on 16 vCPUs (AMD EPYC).", "RPBE single point on a slab, with a search for lower electronic states (64 atoms): 31 s on 16 vCPUs (AMD EPYC)."]}